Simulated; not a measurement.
{"formula": "Sc3MnNi2", "space_group": "P4/mmm", "property": "relaxed structure and formation energy", "method": {"name": "r²SCAN", "program": "dft", "known_error": "On magnetic metals in our tests, it missed measured formation enthalpies by 0.08 eV per atom and volumes by 2% on average. Its competing phases and elements may have used any of our builds. Put on one zero, their energies agreed within 0.13 meV per atom in nine of ten, but about one magnetic run in fifty ended in another state."}, "notes": ["A learned potential took the relaxation's first steps, and DFT finished it. No distortion of lower symmetry was looked for, except any that an order of spins or orbitals brings, so the crystal may be unstable against one.", "The hull is built from a list of measured and predicted phases of these elements, in the same method. Most of those were relaxed by a learned potential and then loosely by DFT, which in a few left the potential's cell as it was.", "In our tests the cohesive energies of 22 transition metals missed by 0.4 eV per atom on average, and a compound carries its elements' errors in proportion.", "The states at the Fermi level are averaged over about 0.1 eV.", "A label such as Sc1 counts that element's sites, in the structure's order.", "The formation energy is relative to hcp Sc (ferromagnetic in r²SCAN, unlike the real metal; the moments lower that metal by about 40 meV per Sc atom), antiferromagnetic δ-Mn (lower in r²SCAN than its usual form) and ferromagnetic fcc Ni.", "Our list of phases has no other structure of this formula, so none was compared.", "r²SCAN can give a metal moments that are too large, or that the real one lacks, and can choose the wrong order."], "caution": "Some of these results are doubtful; see the notes after them.", "values": {"formation_energy_eV_per_atom": -0.316, "energy_above_hull_meV_per_atom": 36, "cohesive_energy_eV_per_atom": 4.42, "band_gap_eV": 0.0, "states_at_fermi_level_per_eV_per_atom": 0.64, "unenhanced_sommerfeld_coefficient_mJ_per_K2_per_mol_of_atoms": 1.51, "density_g_per_cm3": 5.05, "volume_Å3_per_atom": 16.82, "magnetic_order": "antiferromagnetic", "kind_of_order_is_decided_in_this_method": true, "net_moment_μB_per_formula_unit": 0.0, "dimensions_of_bonding": 3, "is_polar": false, "nearest_neighbours_Å": {"Sc–Ni": 2.73, "Sc–Mn": 2.93}, "neighbours": {"Sc1": "8 Ni at 2.74 Å and 6 Sc (2 at 3.07 and 4 at 3.20 Å)", "Sc2": "4 Ni at 2.73 Å, 4 Mn at 2.93 Å and 5 Sc (1 at 3.07 and 4 at 3.20 Å)", "Mn": "8 Sc at 2.93 Å and 4 Mn at 3.20 Å", "Ni": "8 Sc (4 at 2.73 and 4 at 2.74 Å) and 5 Ni (1 at 3.09 and 4 at 3.20 Å)"}, "shortest_distances_of_other_pairs_Å": {"Mn–Ni": 3.39}, "lowest_mixture_of_other_formulas": [{"formula": "ScNi", "space_group": "Pm-3m", "share_of_atoms": 0.5, "formation_energy_eV_per_atom": -0.466, "structure_is_from": "the Materials Project"}, {"formula": "ScMn2", "space_group": "Fd-3m", "share_of_atoms": 0.25, "formation_energy_eV_per_atom": -0.138, "structure_is_by_analogy": true}, {"formula": "Sc2Ni", "space_group": "Pnma", "share_of_atoms": 0.25, "formation_energy_eV_per_atom": -0.337, "structure_is_by_analogy": true}], "energy_above_that_mixture_meV_per_atom": 36}, "structure": {"cell": {"a": 3.198, "c": 9.871}, "sites": [["Sc", "1a", 0, 0, 0], ["Sc", "2g", 0, 0, 0.3111], ["Mn", "1d", 0.5, 0.5, 0.5], ["Ni", "2h", 0.5, 0.5, 0.1565]], "relaxed_in": "r²SCAN", "before_relaxation": {"source": "a calculated one from the Alexandria database", "space_group": "P4/mmm", "cell": {"a": 3.139, "c": 9.855}, "sites": [["Sc", "1a", 0, 0, 0], ["Sc", "2g", 0, 0, 0.3276], ["Mn", "1d", 0.5, 0.5, 0.5], ["Ni", "2h", 0.5, 0.5, 0.1602]]}}, "notes_on_the_results": {"notes": ["In its magnetic order, a distortion strains the crystal by up to 0.9%, which is averaged out in the structure that is given."]}, "run_times": {"relaxation_and_ground_state": ["The learned potential PET-OMat, first guess at the structure, which DFT may not use (6 atoms): 10 s on 4 vCPUs (AMD EPYC).", "r²SCAN single point, 10 runs (spin-polarised): from 8 s (6 atoms, 100 k-points) to 23 s (6 atoms, 486 k-points, light settings) on 4 vCPUs, summing to 2.7 min.", "r²SCAN single point, 7 runs (spin-polarised): from 12 s (12 atoms, 256 k-points, light settings) to 68 s (24 atoms, 108 k-points, light settings) on 16 vCPUs, summing to 2.9 min.", "r²SCAN relaxation, 5 runs (spin-polarised): from 9 s (6 atoms, 392 k-points, 6 steps) to 68 s (12 atoms, 243 k-points, 6 steps) on 16 vCPUs, summing to 3.0 min.", "r²SCAN single point with band energies (12 atoms, 432 k-points, bands at 219 k-points, spin-polarised): 57 s on 16 vCPUs (Intel Xeon).", "Together these used 2.0 vCPU-hours."]}}